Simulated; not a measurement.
{"formula": "Mg4TeSe2S", "space_group": "P-4m2", "property": "point defect", "of": {"defect": "Li on Mg's site", "site": ["Mg", "2g", 0, 0.5, 0.1467]}, "method": {"name": "DD-RSH-CAM supercell at one k-point, with the atoms held where r²SCAN+rVV10 left them after a search in PBEsol, and corrected for its size", "program": "VASP 6.6.1, with our DFT code for the band gap and the permittivities, and pydefect 0.10.1 for the correction", "known_error": "Four deep acceptors' levels were 0.4 to 1.2 eV deeper than measured."}, "notes": ["Only the nearest neighbours are listed, so longer bonds may be left out.", "The remaining notes are on the crystal's structure and ground state.", "The gap in r²SCAN+rVV10 is typically 20 to 30% too narrow, by our tests."], "caution": "Some of these results are doubtful; see the notes after them.", "values": {"host_band_gap_eV": 3.64, "stable_charges": [0, -1], "further_charges_may_be_stable": true, "transition_levels": [{"charges": "0/-1", "above_valence_band_eV": 1.13, "below_conduction_band_eV": 2.5}]}, "structure": {"cell": {"a": 4.259, "c": 11.794}, "sites": [["Mg", "2g", 0, 0.5, 0.1467], ["Mg", "2g", 0, 0.5, 0.6077], ["Te", "1a", 0, 0, 0], ["Se", "2f", 0.5, 0.5, 0.2702], ["S", "1d", 0, 0, 0.5]], "relaxed_in": "r²SCAN+rVV10", "starting_structure": "a calculated one, made by putting other elements into a structure from the Materials Project or the Crystallography Open Database and relaxing it with the learned potential PET-OMat"}, "ground_state": {"method": "r²SCAN+rVV10", "program": "our DFT code", "energy_above_hull_meV_per_atom": 48, "magnetic_order": "none"}, "notes_on_the_results": {"notes": ["Charges from +1 to −1 were calculated, in a supercell of 48 atoms whose images lie 9.5 Å apart. There, at one mean-value k-point, away from Γ, VASP relaxed ten defect structures with PBEsol, and then, with r²SCAN+rVV10, the best at each charge that the defect held. A relaxation stops, often at its first step in the second functional, once it is predicted to gain under 4 meV more in the first or 8 meV in the second, and that gain is counted. One that runs out of steps may have up to 50 meV left. The size correction (after Kumagai and Oba) uses a static permittivity of 6.8 to 6.9 by axis. Of two sites it is on the one that is lowest at a charge of −1, by 0.06 eV in PBEsol. Its other charges were started only there, and on another site its levels may differ.", "VASP then ran DD-RSH-CAM on two of the defect's structures and on the perfect cell, with the atoms held. Those are the states that were stable in r²SCAN or might become so, and the hybrid hasn't tested any other charge. The valence-band top is the perfect cell's highest level, moved by r²SCAN's step from its k-point to the true top, and the gap of 3.6 eV is DD-RSH-CAM's by our DFT code. These values leave out spin–orbit coupling, which narrows the ground state's gap by 0.05 eV. DD-RSH-CAM's share of exact exchange falls from 100% at short range to 23% at long range, which is the inverse of the crystal's electronic permittivity, and is half way between at 0.4 Å.", "As the Fermi level rises through the gap, the defect's charge goes from 0 to −1. (0/−1) lies 1.13 eV above the valence-band top and 2.50 eV below the conduction-band bottom. No positive state was found to be stable in the gap (but no starting structure put a second hole into the first one's distortion).", "Counting from the valence-band top, the study from r²SCAN+rVV10's energies, in HSE06's gap of 2.9 eV, has (0/−1) at 1.11 eV. That puts (0/−1) 1.76 eV below HSE06's conduction-band bottom. That study's energy at a charge of 0 isn't plain r²SCAN's, whose self-interaction tends to spread a carrier. The trapped hole's energy is taken from its orbital, as calculated in the same structure without that carrier.", "At a charge of −1, it has 2 Se at 2.54 Å and 2 Te at 2.70 Å, where Mg had 2 Se at 2.58 Å and 2 Te at 2.74 Å. At a charge of 0, with one unpaired electron and 84% of the atoms' spin on two Te, it has 2 Se at 2.43 Å and 2 Te at 2.86 Å, where Mg had 2 Se at 2.58 Å and 2 Te at 2.74 Å, and lies 0.5 Å off the site.", "With self-interaction taken out, the study in r²SCAN traps a hole 1.11 eV from the valence-band top, at a charge of 0. Methods can differ by half an eV or more on such a carrier, even on one structure."]}, "run_times": {"this_property": ["Our DFT code, r²SCAN DFPT permittivity and Born charges with their ground state (8 atoms, 100 k-points, further k-points of its own for the field's response): 27 s on 16 vCPUs (AMD EPYC).", "Our DFT code, RPA@r²SCAN dielectric matrix at one q-point with its ground state (8 atoms, 4 k-points, 893 empty bands, 150 eV screening cutoff): 17 s on 16 vCPUs (Intel Xeon).", "Our DFT code, DD-RSH-CAM single point (8 atoms, 50 k-points): 39 s on 16 vCPUs (Intel Xeon).", "Our DFT code, DD-RSH-CAM's screened stand-in single point with band energies (8 atoms, 50 k-points, bands at 3 k-points): 67 s on 16 vCPUs (Intel Xeon).", "Our DFT code, r²SCAN single point, 2 runs (8 atoms): 8 s (50 k-points) and 14 s (196 k-points) on 4 vCPUs (AMD EPYC).", "Our DFT code, r²SCAN single point with band energies, 2 runs (8 atoms, 50 k-points): 8 s (bands at 11 k-points) and 14 s (bands at 41 k-points) on 4 vCPUs (AMD EPYC).", "Our DFT code, HSE06 single point with band energies (8 atoms, 50 k-points, bands at 3 k-points): 52 s on 16 vCPUs (AMD EPYC).", "Our DFT code, r²SCAN single point with band energies (8 atoms, 147 k-points, bands at 4 k-points): 11 s on 4 vCPUs (AMD EPYC).", "Our DFT code, r²SCAN DFPT Γ-point phonons, permittivity and Born charges with their ground state (8 atoms, 100 k-points, further k-points of its own for the field's response): 35 s on 16 vCPUs (AMD EPYC).", "pydefect, finite-size charge corrections, 13 runs: 2 to 3 s each on 4 vCPUs, summing to 31 s.", "Its runs, timed or not, include those on the perfect crystal, and the semilocal search for the defect's structures."]}}